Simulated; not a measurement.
{"formula": "Ga4GeS7", "space_group": "Pc", "property": "electronic permittivity and Born charges", "method": {"name": "HSE06 perturbation theory, with the ions held, on the structure from r²SCAN", "program": "dft", "known_error": "In our tests of HSE06 on 19 crystals without moments, the electronic permittivity was typically 2% from the measured one, and at worst 35% too low."}, "notes": ["The indices and the reflectance, at normal incidence, hold well below the gap and above the vibrations, and the polarisability is by Clausius and Mossotti's relation. A single permittivity is a mean over directions, and the single index and the reflectance follow from the mean electronic permittivity. The principal indices are listed lowest first, and the birefringence is their spread.", "Tensors have x along a and y in the plane of a and b, and a Born tensor is that of the atom at its site's listed position, with a row for each direction of the field. An element's sites are numbered in the structure's order.", "The structure's stability wasn't tested in HSE06.", "The remaining notes are on the crystal's structure and ground state.", "The gap in r²SCAN is typically 20 to 30% too narrow, by our tests."], "caution": "Some of these results are doubtful; see the notes after them.", "structure": {"cell": {"a": 7.221, "b": 6.451, "c": 12.467, "beta": 107.14}, "sites": [["Ga", "2a", 0, 0.0748, 0], ["Ga", "2a", 0.2566, 0.4228, 0.5094], ["Ga", "2a", 0.3794, 0.2497, 0.2459], ["Ga", "2a", 0.5153, 0.0823, 0.0035], ["Ge", "2a", 0.8726, 0.3213, 0.223], ["S", "2a", 0.0976, 0.0572, 0.1937], ["S", "2a", 0.2206, 0.2492, 0.9305], ["S", "2a", 0.3569, 0.4192, 0.6951], ["S", "2a", 0.4866, 0.2566, 0.4415], ["S", "2a", 0.6151, 0.0608, 0.1971], ["S", "2a", 0.7324, 0.2665, 0.95], ["S", "2a", 0.9668, 0.2579, 0.4321]], "relaxed_in": "r²SCAN", "starting_structure": "a guess, made by putting other elements into another crystal's structure, and relaxing or resizing it with learned potentials"}, "values": {"electronic_permittivity": 5.26, "refractive_index": 2.29, "principal_refractive_indices": [2.205, 2.323, 2.349], "birefringence": 0.144, "reflectance_below_the_gap": 0.154, "electronic_polarisability_Å3_per_formula_unit": 38.9, "electronic_permittivity_tensor": [[5.4, 0, -0.01], [0, 4.86, 0], [-0.01, 0, 5.52]], "born_charges_e": [{"site": "Ga1", "mean": 2.52, "tensor": [[2.83, -0.31, -0.26], [0.37, 2.4, 0.57], [-0.21, 1.01, 2.34]]}, {"site": "Ga2", "mean": 2.66, "tensor": [[2.4, 0, -0.01], [0.07, 2.98, 0.83], [0.1, 0.78, 2.58]]}, {"site": "Ga3", "mean": 2.6, "tensor": [[2.95, 0.01, -0.27], [0.09, 2.1, -0.31], [0.1, -0.29, 2.76]]}, {"site": "Ga4", "mean": 2.57, "tensor": [[2.79, 0.35, 0.26], [-0.38, 2.48, 0.55], [0.19, 0.79, 2.45]]}, {"site": "Ge", "mean": 2.23, "tensor": [[2.64, -0.04, 0.17], [-0.07, 0.99, 0.08], [-0.13, 0.36, 3.06]]}, {"site": "S1", "mean": -1.78, "tensor": [[-2.45, 0.4, -0.05], [0.03, -1.04, -0.34], [0.1, -0.65, -1.87]]}, {"site": "S2", "mean": -1.82, "tensor": [[-2.23, 0.02, -0.07], [0.03, -2.24, 0.01], [-0.03, -0.1, -0.99]]}, {"site": "S3", "mean": -1.64, "tensor": [[-1.04, 0.01, 0.1], [0, -1.74, -0.73], [0.01, -0.7, -2.13]]}, {"site": "S4", "mean": -1.9, "tensor": [[-1.47, 0.61, 0.37], [0.41, -2.02, 0.25], [0.24, 0.3, -2.23]]}, {"site": "S5", "mean": -1.77, "tensor": [[-2.56, -0.4, 0.1], [-0.03, -1.0, -0.46], [-0.1, -0.51, -1.76]]}, {"site": "S6", "mean": -1.73, "tensor": [[-2.51, 0, 0.02], [0.01, -1.06, -0.02], [0.03, -0.25, -1.63]]}, {"site": "S7", "mean": -1.93, "tensor": [[-1.36, -0.51, -0.36], [-0.44, -1.86, 0.15], [-0.3, 0.71, -2.58]]}]}, "ground_state": {"method": "r²SCAN", "program": "dft", "energy_above_hull_meV_per_atom": 7, "magnetic_order": "none"}, "notes_on_the_results": {"notes": ["Those differ slightly, which adds to the error of any difference between the runs, and can by itself fail a check.", "The field's k-mesh was a little too coarse. So HSE06's response is corrected by two thirds of the change that r²SCAN shows from that mesh to a converged one, since HSE06's electronic permittivity changed by about that share in our tests. Uncorrected, the mean electronic permittivity is 5.18."]}, "run_times": {"this_property": ["HSE06 single point (24 atoms, 12 k-points): 24 s on 16 vCPUs (AMD EPYC).", "HSE06 DFPT permittivity and Born charges with their ground state (24 atoms, 12 k-points): 11 min on 32 vCPUs (AMD EPYC).", "r²SCAN DFPT permittivity and Born charges with their ground state (24 atoms, 12 k-points): 3.1 min on 16 vCPUs (Intel Xeon).", "r²SCAN DFPT permittivity and Born charges with their ground state (24 atoms, 36 k-points, further k-points of its own for the field's response): 1.8 min on 16 vCPUs (Intel Xeon).", "Together these used 7.1 vCPU-hours."]}}